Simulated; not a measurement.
{"formula": "LaGeSbO6", "space_group": "P312", "property": "electric field gradients and quadrupole couplings", "method": {"name": "r²SCAN", "program": "dft", "known_error": "In our tests on 74 crystals, 83 quadrupole couplings of various elements lay typically 10% from the measured ones, and within 25% four times in five, though small ones can be far off."}, "notes": ["The gradients are for atoms at rest. Vzz is the tensor's principal value of largest size. A coupling is the size of eQVzz/h, for the isotope's tabulated quadrupole moment Q (Stone, IAEA, INDC(NDS)-0833, 2021).", "Spin–orbit coupling is left out, which can move the gradients at and beside Sb. In our tests it moved some heavy elements' by next to nothing, and Bi's in Bi₂Se₃ by over half.", "The remaining notes are on the crystal's structure and ground state.", "The gap in r²SCAN is typically 20 to 30% too narrow, by our tests."], "caution": "Some of these results are doubtful; see the notes after them.", "values": {"sites": {"La": {"Vzz_1e21_V_per_m2": -11.7, "asymmetry": 0.0, "isotope": "139La", "quadrupole_coupling_size_MHz": 58.4, "highest_NQR_line_MHz": 12.5}, "Ge": {"Vzz_1e21_V_per_m2": 0.89, "asymmetry": 0.0, "isotope": "73Ge", "quadrupole_coupling_size_MHz": 4.2, "highest_NQR_line_MHz": 0.7}, "Sb": {"Vzz_1e21_V_per_m2": 3.76, "asymmetry": 0.0, "Vzz_axis": "along c", "isotope": "121Sb", "quadrupole_coupling_size_MHz": 49.4, "highest_NQR_line_MHz": 14.8}, "O": {"Vzz_1e21_V_per_m2": -7.71, "asymmetry": 0.82, "isotope": "17O", "quadrupole_coupling_size_MHz": 4.77, "highest_NQR_line_MHz": 1.3}}}, "structure": {"cell": {"a": 5.127, "c": 5.246}, "sites": [["La", "1a", 0, 0, 0], ["Ge", "1d", "1/3", "2/3", 0.5], ["Sb", "1f", "2/3", "1/3", 0.5], ["O", "6l", 0.0116, 0.3803, 0.2933]], "relaxed_in": "r²SCAN", "starting_structure": "a calculated one, made by putting other elements into a structure from the Materials Project or the Crystallography Open Database and relaxing it with the learned potential PET-OMat"}, "ground_state": {"method": "r²SCAN", "program": "dft", "energy_above_hull_meV_per_atom": 0, "magnetic_order": "none"}, "notes_on_the_results": {"notes": ["By Löwdin's projections, Sb's p orbital along the axis of Vzz holds 0.59 electrons, and the two across it 0.59 each on average. These counts move charge from anions to cations, so they compare only between sites with like neighbours, and to about 0.03 electron. In our tests an imbalance of under 0.2 electron followed the gradient poorly.", "Where the asymmetry is near 1, Vzz's sign and axis say little."]}, "run_times": {"this_property": ["r²SCAN single point with electric field gradients (9 atoms, 448 k-points): 9 s on 4 vCPUs (AMD EPYC).", "r²SCAN single point (9 atoms, 448 k-points): 16 s on 4 vCPUs (AMD EPYC).", "Together these used 1.7 vCPU-minutes."]}}